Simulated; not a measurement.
{"formula": "Rb4Tc6S13", "space_group": "C2/c", "property": "band gap under pressure", "method": {"name": "r²SCAN, from cells of slightly less and more volume with the shape and atoms relaxed, at 0 K", "program": "dft", "known_error": "In our tests of r²SCAN on nine mostly stiff crystals without moments, the gap's dE/d ln V was on average 1.0 eV from the measured one and its dE/dP 7 meV per GPa, though a soft crystal's error per GPa can be many times that."}, "notes": ["The remaining notes are on the crystal's structure and ground state.", "The gap in r²SCAN is typically 20 to 30% too narrow, by our tests."], "caution": "Some of these results are doubtful; see the notes after them.", "structure": {"cell": {"a": 9.772, "b": 16.83, "c": 14.064, "beta": 99.21}, "sites": [["Rb", "8f", 0.2314, 0.0301, 0.3395], ["Rb", "8f", 0.2354, 0.359, 0.3815], ["Tc", "8f", 0.1229, 0.2217, 0.0753], ["Tc", "8f", 0.1366, 0.2112, 0.8924], ["Tc", "8f", 0.1682, 0.348, 0.9805], ["S", "4e", 0, 0.8545, 0.25], ["S", "8f", 0.0489, 0.1906, 0.3218], ["S", "8f", 0.0492, 0.28, 0.5473], ["S", "8f", 0.064, 0.484, 0.9493], ["S", "8f", 0.1003, 0.0981, 0.9899], ["S", "8f", 0.1567, 0.3488, 0.1483], ["S", "8f", 0.1871, 0.3314, 0.8147]], "relaxed_in": "r²SCAN", "starting_structure": "a calculated one from the Materials Project"}, "values": {"gap_slope_with_pressure_meV_per_GPa": 8.7, "gap_slope_with_log_volume_eV": -0.25, "least_direct_gap_slope_with_log_volume_eV": -0.31, "hydrostatic_bulk_modulus_GPa": 28.2}, "ground_state": {"method": "r²SCAN", "program": "dft", "energy_above_hull_meV_per_atom": 0, "band_gap_eV": 1.17, "magnetic_order": "none"}, "notes_on_the_results": {"notes": ["With 2% less and more volume (steps of 0.02 in ln V), and the shape and atoms relaxed, the pressure changes by +0.59 and −0.53 GPa, which is a bulk modulus of 28.2 GPa. Each 1% of volume changes a by 0.41%, b by 0.29% and c by 0.28%, and the angles too.", "The r²SCAN gap changes by +5 meV when squeezed and by −5 meV when stretched, so dE/d ln V is −0.25 eV and dE/dP is 8.7 meV per GPa.", "The least direct gap changes by +6 meV when squeezed and by −6 meV when stretched, so its dE/d ln V is −0.31 eV and its dE/dP is 11.2 meV per GPa.", "A slope of under 1 eV in the volume is within the method's error, so even its sign is unsure."]}, "run_times": {"this_property": ["r²SCAN relaxation in a fixed cell, 7 runs (46 atoms, 45 k-points): from 37 s (1 step) to 2.8 min (6 steps) on 16 vCPUs (Intel Xeon), summing to 9.9 min.", "r²SCAN single point with band energies, 3 runs (46 atoms, bands at 23 k-points): from 21 s (8 k-points) to 34 s (12 k-points) on 16 vCPUs (Intel Xeon), summing to 85 s.", "Together these used 3.0 vCPU-hours."]}}